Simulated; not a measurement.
{"formula": "VHCl4", "space_group": "C2/c", "property": "orbital make-up of the electronic states", "method": {"name": "r²SCAN+U+rVV10 (U = 1 eV on V), with Löwdin's projections of the states", "program": "our DFT code", "known_error": "In our tests on eleven compounds of Cr to Ni, VASP's U, which acts on other orbitals than our DFT code's, gave the d states 1 to 9 points more of the valence edge, in one made the lowest empty state another band's, and moved the d states' centre up by up to 0.4 eV and the anion's p down by up to 0.6 in the five where those were compared, while another choice of orbitals often changes a share by 10 to 60% of itself."}, "notes": ["Our DFT code projects the states on free atoms' orbitals, made orthogonal by Löwdin's method, and our own script averages over energy, so counts and shares are approximate.", "A shell's centre is the mean energy of the middle 80% of its filled states, over all its element's atoms, and its marks are the means around their 10% and 90% points. Its count includes its share of the bonds, so a formally empty shell has one too.", "Energies are from the valence-band top, and states are counted down to −12 eV, or −17 for V 3d and Cl 3p. A shell may have gaps between its marks, so its centre is a mean and needn't be a level. Weight in a distant band can pull a mark far out, and the centre too.", "The U lowers the filled states of the shell that it acts on and raises the empty ones, so these figures depend on its size.", "The shares of the highest filled and the lowest empty state are means over any states that are degenerate with them. Those within 0.3 eV can differ, since a flatter band nearby can outweigh that state.", "The rest of the states lies in shells that aren't named, such as most elements' outer s, or in no orbital, as between the atoms. Most metals' empty p shells aren't projected on, so their neighbours' counts and shares take in part of that weight.", "The remaining notes are on the crystal's structure and ground state.", "In our tests on five chlorides and bromides, the gap in r²SCAN with a U was up to 1.5 eV too narrow.", "r²SCAN+U+rVV10 can choose the wrong magnetic order, or give one to a crystal that really has none."], "caution": "The crystal's structure or ground state is in some doubt; see the notes after the results.", "structure": {"cell": {"a": 5.559, "b": 16.75, "c": 6.158, "beta": 92.88}, "sites": [["V", "4e", 0, 0.0506, 0.25], ["H", "4e", 0, 0.6478, 0.25], ["Cl", "8f", 0.2359, 0.0483, 0.5904], ["Cl", "8f", 0.2455, 0.3475, 0.8833]], "relaxed_in": "r²SCAN+U+rVV10 (U = 1 eV on V)", "starting_structure": "a calculated one from the Alexandria database"}, "values": {"filled_shells": {"V 3d": {"electrons_per_atom": 3.4, "centre_eV": -1.89, "lower_mark_eV": -5.2, "upper_mark_eV": -0.2}, "H 1s": {"electrons_per_atom": 0.5, "centre_eV": -6.09, "lower_mark_eV": -6.2, "upper_mark_eV": -5.0}, "Cl 3p": {"electrons_per_atom": 5.4, "centre_eV": -2.61, "lower_mark_eV": -4.7, "upper_mark_eV": -1.2}}, "shares_within_0.3_eV_of_the_valence_band_top_percent": {"V 3d": 64, "Cl 3p": 35, "the rest": 1}, "shares_within_0.3_eV_of_the_conduction_band_bottom_percent": {"V 3d": 84, "Cl 3p": 15, "the rest": 1}, "shares_of_the_highest_filled_state_percent": {"V 3d": 59, "Cl 3p": 40, "the rest": 1}, "shares_of_the_lowest_empty_state_percent": {"V 3d": 84, "Cl 3p": 15, "the rest": 1}, "other_spins_edge_below_the_valence_band_top_eV": 0.98, "other_spins_edge_above_the_conduction_band_bottom_eV": 1.23, "top_and_bottom_have_opposite_spins": false}, "ground_state": {"method": "r²SCAN+U+rVV10", "program": "our DFT code", "energy_above_hull_meV_per_atom": 52, "magnetic_order": "ferromagnetic", "kind_of_order_is_decided_in_this_method": false}, "notes_on_the_results": {"notes": ["The remaining notes are on the crystal's structure and ground state.", "The magnetic order is undecided, since the lowest states are too close to rank with confidence.", "The gap depends on the order: in r²SCAN+U+rVV10 and on the same k-points, another state, with opposed spins and no net moment, has a gap that is 0.13 eV wider.", "The electrons with a U may settle in several states, and this is the lowest that a search found in this cell."]}, "run_times": {"this_property": ["Our DFT code, r²SCAN+U+rVV10 single point with density of states (12 atoms, 100 k-points, 1,089-point k-mesh for the density of states, spin-polarised): 91 s on 16 vCPUs (Intel Xeon)."]}}